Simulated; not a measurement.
{"formula": "MnF4", "space_group": "I4_1/a", "property": "band gap", "method": {"name": "HSE06, without phonons or spin–orbit coupling", "program": "dft", "known_error": "In our tests on 44 magnetic insulators of 3d metals, HSE06 missed the measured gap, mostly an edge of absorption, by 0.7 eV on average, and was usually too wide."}, "notes": ["HSE06's band edges were sought on its k-mesh, at points where the ground state's bands lie at or near their edges, and where its own levels pointed to a narrower gap. So a place that symmetry doesn't fix is usually taken from those bands, and is only rough.", "Excitations within a partly filled d shell can absorb light far below this gap.", "Coordinates of k are in the reciprocal axes of the conventional cell.", "The remaining notes are on the crystal's structure and ground state.", "r²SCAN+U can choose the wrong magnetic order, or give one to a crystal that really has none."], "caution": "The crystal's structure or ground state is in some doubt; see the notes after the results.", "structure": {"origin_choice": 2, "cell": {"a": 12.611, "c": 6.061}, "sites": [["Mn", "16f", 0.1203, 0.12, 0.2634], ["F", "16f", 0.0254, 0.3822, 0.2194], ["F", "16f", 0.0296, 0.3612, 0.7993], ["F", "16f", 0.1128, 0.0206, 0.4535], ["F", "16f", 0.1308, 0.017, 0.0264]], "relaxed_in": "r²SCAN+U (U = 1.7 eV on Mn)", "starting_structure": "a calculated one from the Materials Project"}, "values": {"band_gap_eV": 4.18, "gap_type": "indirect", "valence_top_at": "zone-boundary point k = (1, 0, 0)", "conduction_bottom_at": "Γ", "least_direct_gap_eV": 4.26, "least_direct_gap_at": "near k = (0.42, 0, 0.03)", "sizes_of_the_largest_moments_within_atomic_spheres_μB": {"Mn": 2.41}}, "ground_state": {"method": "r²SCAN+U", "program": "dft", "energy_above_hull_meV_per_atom": 0, "band_gap_eV": 2.56, "magnetic_order": "antiferromagnetic", "kind_of_order_is_decided_in_this_method": false}, "notes_on_the_results": {"notes": ["The remaining notes are on the crystal's structure and ground state.", "The magnetic order is undecided, since the lowest states are too close to rank with confidence.", "The gap depends on the order: in r²SCAN+U and on the same k-points, another state, with a net moment of 3.0 μB per formula unit, has a gap that is 0.26 eV narrower."]}, "run_times": {"this_property": ["HSE06 single point with band energies (40 atoms, 24 k-points, bands at 2 k-points, spin-polarised): 2.2 min on 32 vCPUs (AMD EPYC)."]}}